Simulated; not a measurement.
{"formula": "AgIn2SbTe2", "space_group": "I-4m2", "property": "quasiparticle band gap", "method": {"name": "G₀W₀ from HSE06, without phonons or spin–orbit coupling", "program": "dft", "known_error": "In our tests on six crystals whose gaps in r²SCAN are too narrow to start from, G₀W₀ from HSE06 without spin–orbit coupling was 0.1 to 0.5 eV wider than the measured gap."}, "notes": ["G₀W₀ from r²SCAN falls short by 0.4 eV in AgI, 0.5 in ZnO and, at worst, 1.35 in CdF₂.", "Spin–orbit coupling on In, Sb and Te can narrow the gap by tenths of an eV or more where their p or d states form a band edge, above all a degenerate one.", "The DFT code gives the quasiparticle levels, and our own scripts extrapolate them in plane waves and k-points and interpolate them onto a denser mesh of k-points."], "structure": {"cell": {"a": 4.562, "c": 19.532}, "sites": [["Ag", "2a", 0, 0, 0], ["In", "4e", 0, 0, 0.3338], ["Sb", "2c", 0, 0.5, 0.25], ["Te", "4f", 0, 0.5, 0.5804]], "relaxed_in": "r²SCAN+rVV10", "starting_structure": "a calculated one, made by putting other elements into a structure from the Materials Project or the Crystallography Open Database and relaxing it with the learned potential PET-OMat"}, "values": {"band_gap_eV": 0.63, "gap_type": "direct", "valence_top_at": "Γ", "conduction_bottom_at": "Γ", "least_direct_gap_eV": 0.63, "numerical_error_eV": 0.06, "quasiparticle_weight_at_valence_top": 0.76, "quasiparticle_weight_at_conduction_bottom": 0.78, "gap_between_the_same_states_in_HSE06_eV": 0.49, "gap_between_the_same_states_with_bare_exchange_eV": 4.9, "band_gap_with_spin_orbit_eV": null}, "ground_state": {"method": "r²SCAN+rVV10", "program": "dft", "energy_above_hull_meV_per_atom": 17, "band_gap_eV": 0.12, "band_gap_with_spin_orbit_eV": 0.0, "magnetic_order": "none"}, "notes_on_the_results": {"notes": ["On 200 k-points, with the screening and the empty bands cut off at 100 eV, G₀W₀'s gap is an unconverged 0.59 eV. Extrapolating the mesh, from 72 and 200 points, changes that by +0.03 eV. Extrapolating the basis, by runs with harder PAW files and cutoffs of up to 260 eV on a coarser mesh, and by a remainder that is fitted to higher cutoffs in small cells, changes it by +0.02 eV. The numerical error is about ±0.06 eV, mostly from the basis.", "The gap with spin–orbit coupling isn't given as a value. The coupling leaves r²SCAN with little or no gap. Adding its shifts all the same would leave 0.50 eV, which may be far out."]}, "run_times": {"this_property": ["G₀W₀@HSE06 quasiparticle energies with their ground state, 2 runs (6 atoms, 508 bands, 100 eV screening cutoff): 26 s (2×2×2 k-mesh) and 1.9 min (36 k-points) on 4 vCPUs (AMD EPYC).", "G₀W₀@HSE06 quasiparticle energies with their ground state, 4 runs (6 atoms): from 24 s (2×2×2 k-mesh, 554 bands, 105 eV screening cutoff) to 1.8 min (2×2×2 k-mesh, 1,992 bands, 260 eV screening cutoff) on 16 vCPUs (AMD EPYC), summing to 3.4 min.", "G₀W₀@HSE06 quasiparticle energies with their ground state (6 atoms, 200 k-points, 508 bands, 100 eV screening cutoff): 4.0 min on 60 vCPUs (Intel Xeon).", "r²SCAN+rVV10 single point with band energies, 3 runs (6 atoms, 100 k-points): from 5 s (bands at 2 k-points) to 12 s (bands at 26 k-points) on 4 vCPUs, summing to 29 s.", "r²SCAN single point, 2 runs (6 atoms): 5 s (75 k-points) and 12 s (243 k-points) on 4 vCPUs (Intel Xeon 6975P-C).", "r²SCAN single point with band energies, 4 runs (6 atoms, 100 k-points): from 8 s (bands at 3 k-points) to 18 s (bands at 65 k-points) on 4 vCPUs (Intel Xeon), summing to 55 s.", "r²SCAN+SOC single point with band energies (6 atoms, 72 k-points, with a search for the band edges over many further k-points): 29 s on 16 vCPUs (AMD EPYC).", "Together these used 5.3 vCPU-hours."]}}